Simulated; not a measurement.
{"formula": "SrCaTe2", "space_group": "R-3m", "property": "surface energy and band edges", "of": {"face": "(2 1 -3 4)", "termination": "SrCaTe2, with SrCaTe2 at 1.45 Å beneath it as cut"}, "method": {"name": "r²SCAN+rVV10 on a slab, with HSE06 for the band edges that are marked so", "program": "dft", "known_error": "In our tests on ten faces, ionisation energies were on average 0.4 eV off in HSE06 and 0.8 in r²SCAN, and up to 1.1 and 1.7 too low (MgO), and seven faces' affinities 0.3 and 0.4 eV off on average, and up to 0.9 and 1.2; the surface energy is untested."}, "notes": ["The cut breaks 6.3 Ca–Te (3.20 Å) and 6.3 Sr–Te (3.31 Å) bonds per nm², for the two new faces together.", "The slab is bare and stoichiometric. A learned potential (PET-OMat) chose its cut and starting positions, from which r²SCAN+rVV10 relaxed it, with its middle held. A reconstruction may have been missed.", "The remaining notes are on the crystal's structure and ground state.", "The gap in r²SCAN+rVV10 is typically 20 to 30% too narrow, by our tests.", "With spin–orbit coupling a gap in r²SCAN+rVV10 is usually too narrow, so it needn't be nearer the real one than the gap without."], "values": {"surface_energy_J_per_m2": 0.64, "ionisation_energy_eV": 4.7, "electron_affinity_eV": 2.73, "ionisation_energy_hse06_eV": 4.89, "electron_affinity_hse06_eV": 2.54, "gap_at_face_eV": 1.96, "tensile_surface_stress_averaged_over_directions_N_per_m": 0.4, "outer_atoms_move_out_from_slab_middle_A": {"Te": 0.07, "Sr": -0.1, "Ca": -0.28}}, "structure": {"cell": {"a": 4.599, "c": 22.555}, "sites": [["Sr", "3a", 0, 0, 0], ["Ca", "3b", 0, 0, 0.5], ["Te", "6c", 0, 0, 0.2458]], "relaxed_in": "r²SCAN+rVV10", "starting_structure": "a calculated one from the Alexandria database", "slab": {"atoms": 48, "thickness_A": 17.5, "surface_cell": {"a": 7.97, "b": 12.17, "gamma": 77.4}}}, "ground_state": {"method": "r²SCAN+rVV10", "program": "dft", "energy_above_hull_meV_per_atom": 6, "magnetic_order": "none"}, "notes_on_the_results": {"notes": ["The values leave out spin–orbit coupling, which takes the crystal's gap from 1.96 to 1.69 eV, and can move both band edges."]}, "run_times": {"this_property": ["The learned potential PET-OMat, first guess at the structure, which DFT may not use (4 atoms): 7 s on 4 vCPUs (AMD EPYC).", "The learned potential PET-OMat, screening and relaxations of candidate slabs, 3 runs (at most 128 atoms): from 35 s (1 face) to 88 s (13 faces) on 16 vCPUs, summing to 2.7 min.", "r²SCAN+rVV10 relaxation in a fixed cell, 8 runs (cell with vacuum): from 26 s (20 atoms, 8 k-points, 5 steps) to 1.7 min (64 atoms, 4 k-points, 5 steps) on 16 vCPUs, summing to 8.1 min.", "r²SCAN+rVV10 single point, 10 runs (cell with vacuum): from 15 s (20 atoms, 15 k-points) to 68 s (64 atoms, 6 k-points) on 16 vCPUs (Intel Xeon), summing to 6.8 min.", "r²SCAN+rVV10 single point, 5 runs: from 10 s (4 atoms, 120 k-points) to 42 s (32 atoms, 2 k-points, cell with vacuum) on 4 vCPUs (AMD EPYC), summing to 1.8 min.", "r²SCAN+rVV10 single point with band energies, 4 runs (cell with vacuum): from 58 s (28 atoms, 15 k-points, bands at 18 k-points) to 4.0 min (64 atoms, 6 k-points, bands at 14 k-points) on 16 vCPUs (Intel Xeon), summing to 11 min.", "r²SCAN+rVV10 single point with band energies, 2 runs (4 atoms, bands at 1 k-point): 7 s (64 k-points) and 8 s (49 k-points) on 4 vCPUs (AMD EPYC).", "HSE06 single point, 5 runs: from 7 s (4 atoms, 64 k-points) to 2.1 min (48 atoms, 2 k-points, cell with vacuum) on 16 vCPUs (Intel Xeon), summing to 6.2 min.", "Together these used 9.5 vCPU-hours.", "These runs were for 4 cuts of its faces together."]}}